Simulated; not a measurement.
{"fragment": "COOH", "formula": "CHO2", "face": "Ni₂Al₃(10-11)", "about": "Part of a network of reactions for the thermal atomic layer deposition of Ni2Al3 on itself. The slab was cut from the crystal at rev-vdW-DF2's lattice (a = 4.023, c = 4.895 Å), and is 8.5 Å thick, with its lowest 56% of atoms held and Al outermost. In rev-vdW-DF2 it had the lowest surface energy of 27 endings of 9 low-index faces that aren't polar, each in its smallest cell, at chemical potentials midway between those of the film's equilibria with its two neighbouring solids. In rev-vdW-DF2's tests of this slab with Cl, CO and an adatom, a finer k-mesh than the energies' moved an energy of adsorption by up to 0.01 eV (0.9%), a wider cell (where the site was the same) by 0.01 eV (0.9%), and more held layers by 0.04 eV (2.9%), where the percentages are of those energies' mean size.", "method": "Plane-wave PAW DFT. rev-vdW-DF2 made the structures and vibrations, from starts that learned potentials proposed, and r²SCAN+rVV10, optB88-vdW and RPBE are single points on those structures. optB88-vdW is close kin to rev-vdW-DF2, so their agreement shows little, and RPBE has no dispersion, so it binds large fragments too weakly. A star marks what is adsorbed. Each fragment is alone in its cell on a clean face, where a film that grows is crowded and rough. Energies are electronic, with no zero-point energy unless they say so. The slab is Al60Ni30, with its lowest 50 atoms held, in a cell of 1.21 nm² by 25 Å, with a dipole correction. Its k-mesh is 2×2 shifted for structures and 3×3 for energies, which are extrapolated from a Gaussian smearing of 0.2 eV. Each energy had a search for lower electronic states. rev-vdW-DF2's also tested for a magnet, and the other methods have spin only where it found one. Free molecules and solids were relaxed in rev-vdW-DF2 too, in cells and meshes of their own, and each method has one cutoff for them and the slab. Atoms count as bonded within 1.22 times the sum of their covalent radii plus 0.1 Å, and hollows of different stacking aren't told apart. Wavenumbers are with the slab held still, so by the reduced mass the stretch of a bond to one of its atoms is too low, by up to about half where that atom is much the lighter.", "search": "The learned potential PET-MAD relaxed 112 starts, which were made by docking it at random sites. It then tried 64 changes to the lowest. Another learned potential relaxed 144 more starts. DFT relaxed 4 of the proposed structures.", "known_errors": ["Against 9 binding energies of H, O and small molecules on Ru, Rh and Ir, derived from measurements, the mean absolute error was 0.33 eV (29% of the mean size) in rev-vdW-DF2, 0.49 (43%) in r²SCAN+rVV10, 0.33 (29%) in optB88-vdW and 0.29 (25%) in RPBE. In rev-vdW-DF2, all of them were too strong. RPBE's error is mostly that of NH₃ and two alkanes, which it binds too weakly or not at all. In rev-vdW-DF2, 7 differences between them of over 0.2 eV (0.61 on average) were 25% off, and 100% had the right sign. So rev-vdW-DF2 missed our pass mark (0.2 eV and 25%, with differences under 50% off and 85% right in sign). Trends between faces are barely tested. No measured case had a halogen, a precursor or a large ligand, or was on Mo or a compound.", "A random 75 early fragments were searched again, about three times as hard and from another seed. In rev-vdW-DF2 that found a state over 0.1 eV lower (3% of a mean formation energy) in 6 of them, by at most 0.8 eV. The larger ones among them had had about 50 to 65 starts on PET-MAD, where later ones have 112."], "first_starts_that_became_something_else_on_PET-MAD": {"CO* + OH*": 15}, "formation_energy_eV": {"reaction": "2 H2O(g) + CH4(g) → COOH* + 3.5 H2(g)", "rev-vdW-DF2": 0.5, "r²SCAN+rVV10": 0.64, "optB88-vdW": 0.35, "RPBE": 1.15, "range": "0.80 eV, 121% of their mean size (0.29 eV without RPBE)", "signs": "agree"}, "in_rev-vdW-DF2": {"bonded": "O to 1 Al; C to 1 Al", "bonds_to_the_slab_Å": {"O1–Al(s)": [1.92], "C2–Al(s)": [2.06]}, "own_bonds_Å": {"O1–C2": 1.28, "C2–O3": 1.33, "O3–H4": 0.99}, "bader_charge_e": -1.0, "bader_charges_e": {"O1": -1.33, "C2": 0.85, "O3": -1.09, "H4": 0.56}, "work_function_eV": {"clean": 3.87, "with_it": 3.58}, "largest_move_of_a_slab_atom_Å": 0.28, "poses_and_their_eV_above_it_on_the_structures_mesh": [["O to 1 Al; C to 1 Al", 0.0], ["O to 2 Al; C to 2 Al", 0.13], ["O to 2 Al; C to 2 Al", 0.16], ["O to 1 Al; C to 1 Al", 0.38]], "structure_Å": "O1 0.00 0.00 1.93; C2 1.26 0.26 1.95; O3 1.80 0.36 3.16; H4 1.10 0.21 3.84; Al(s) -0.66 -0.30 0.16; Al(s) 2.19 0.54 0.14"}, "run_times": ["a search for a fragment's poses with the learned potential PET-MAD (94 atoms): 540 s on 16 vCPUs (Intel Xeon).", "relaxations with a learned potential, and not DFT (94 atoms): 8 s on one shared H100.", "rev-vdW-DF2 relaxation of a slab, 5 runs (90 to 94 atoms): 31 to 127 s each on 16 vCPUs (AMD EPYC, Intel Xeon).", "rev-vdW-DF2 single point on a slab, with a search for lower electronic states, 3 runs (90 to 94 atoms): 43 to 650 s each on 16 vCPUs (Intel Xeon).", "r²SCAN+rVV10 single point on a slab, with a search for lower electronic states, 2 runs (90 to 94 atoms): 135 to 910 s each on 16 vCPUs (AMD EPYC, Intel Xeon).", "optB88-vdW single point on a slab, with a search for lower electronic states, 2 runs (90 to 94 atoms): 32 to 82 s each on 16 vCPUs (AMD EPYC, Intel Xeon).", "RPBE single point on a slab, with a search for lower electronic states, 2 runs (90 to 94 atoms): 33 to 42 s each on 16 vCPUs (AMD EPYC).", "rev-vdW-DF2 force constants of an adsorbate by finite differences in the DFT code (94 atoms): 440 s on 16 vCPUs (Intel Xeon)."]}